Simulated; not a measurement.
{"material": "amorphous SiO₂/largely crystalline HfO₂ with an oxide layer of 50% Sr and 50% V", "family": "dipole layers between amorphous silica and largely crystalline hafnia", "design": {"dopant": "V", "codopant": "Sr", "share": 50}, "added_cations_1e14_per_cm2": {"Sr": 3.63, "V": 3.63}, "method": "Learned potentials made this structure. NEP89 quenched the two films, and PET-MAD relaxed them, and then, with every mass set to 25 u, melted the middle of the stack at 5000 K, held it at 3200 K for 4.5 ps, cooled it to 1400 K in 9 ps and then to 100 K, and relaxed it. r²SCAN at 500 eV (PAW, Γ point, dipole correction) then relaxed it for up to 12 steps, towards 0.12 eV/Å. Atoms tagged 0 stayed where the potentials put them, and those tagged 2 moved as one body. The undoped stacks' and crystalline oxides' values were calculated beforehand in the DFT code, with the same PAW files. A threshold shift is the vacuum step of a blank, which is the same stack with a layer of HfO₂, less this stack's.", "check_against_measurements": "This method missed its check: for six elements, differences between mean shifts were 0.32 V off, where 0.25 was allowed and predicting no change gives 0.44. That supports a large change's direction, and not its size. The other quantities are unchecked. Measured with Sr alone, in other stacks: the most negative of five caps of unknown dose (Kirsch et al., Applied Physics Letters, 2008), whose shifts were 0.25 to 0.6 V in size (Sivasubramani et al., VLSI Symposium 2007). No measured shift was compared for V.", "limits": "There is no silicon channel, gate metal or fixed charge, and the layer was put at the interface by hand. The potentials have no explicit long-range electrostatics. PET-MAD's energies favour large dipoles more than r²SCAN's do, so it probably exaggerates differences between layers. The slab's free faces can set its gap. The melt's height is fixed by an assumed volume for each oxide, which the added thickness mostly repeats.", "note": "This is one small glass. Its step scatters from glass to glass by 0.6 to 1.2 V, depending on the layer, so only the mean of many is a prediction. A state's shares are as the DFT code divides it among the atoms, and another division would give other shares.", "zero_of_the_shifts": "The blank only adds HfO₂ to HfO₂, which should shift nothing, yet its vacuum step lies 0.26 ± 0.05 V from that of the stack with no layer, for an unknown cause. So the zero of these shifts is unsure by about that much, and those from the blank were mostly more negative than the measured ones.", "threshold_shift_of_all_cells_V": {"mean": -0.648, "standard_error": 0.08, "cells": 126, "mean_from_the_stack_with_no_layer": -0.387}, "r2SCAN": {"vacuum_step_hafnia_less_silica_eV": -1.981, "slab_gap_eV": 2.104, "highest_filled_state_shares": {"O": 0.94, "Si": 0.04, "Hf": 0.0, "V": 0.0, "Sr": 0.01}, "lowest_empty_state_shares": {"O": 0.28, "Si": 0.0, "Hf": 0.04, "V": 0.68, "Sr": 0.01}, "threshold_shift_V": 0.519, "largest_force_left_eV_per_angstrom": 0.059, "dopants": {"Sr": {"effective_coordination_number": 5.36, "oxygen_bond_angstrom": 2.553, "share_of_its_oxygens_on_Si": 0.3, "share_of_its_oxygens_on_Hf": 0.5}, "V": {"effective_coordination_number": 3.77, "oxygen_bond_angstrom": 1.716, "share_of_its_oxygens_on_Si": 0.27, "share_of_its_oxygens_on_Hf": 0.33}}, "Si_O_Si_bridges": 42, "oxygens_on_one_Si": 12, "O_O_bonds": 0}, "structure_from_the_learned_potentials": {"cell_angstrom": [10.5, 10.5, 30.0], "elements": "O Si O O O O O O O O O O O Si Si Si O O Si Si O O O O Si Si O Si Si O Si O Si O O O O Si O Si Si O O O Si O O O O O Si O O O O O O O Si O Si O Si O O Si Si Si Si O O O Hf O O Hf Hf O O O O O O O O O O O O Hf O O O Hf O Hf O O O O O O Hf O Hf O O Hf Hf Hf O O Hf O O O Hf Hf O O O O Hf O Hf Hf O Hf O Hf O Hf O O Hf Hf O O O Hf O O O Hf V O Sr V O Sr O V O V O O O O Sr O O Sr O O O O", "tags": "0110011100010000110011011111000110010011100000101001011000011110001100111112112222211121222111121121222111221121222211221121212211222112221112121111111111111111111111", "positions_angstrom": [[9.02, 7.674, 6.348], [1.251, 9.705, 11.944], [3.51, 7.292, 10.595], [6.569, 7.898, 8.957], [5.704, 0.952, 7.999], [3.423, 8.528, 14.361], [8.363, 9.359, 13.591], [2.529, 1.899, 9.849], [7.184, 9.766, 6.41], [5.627, 4.313, 5.782], [6.888, 3.154, 7.666], [9.421, 5.517, 15.817], [9.786, 10.264, 6.307], [10.114, 6.482, 6.686], [3.222, 9.884, 6.628], [6.782, 3.162, 6.038], [1.564, 8.232, 12.575], [1.582, 6.549, 14.624], [4.653, 4.762, 7.047], [9.652, 3.538, 6.322], [5.786, 6.228, 10.816], [1.075, 6.133, 10.9], [3.261, 10.345, 8.18], [2.948, 4.66, 9.926], [8.626, 9.829, 12.1], [2.415, 6.227, 10.022], [1.943, 9.886, 10.482], [2.512, 7.376, 13.6], [9.175, 4.836, 8.944], [6.327, 1.685, 5.547], [5.993, 0.391, 6.475], [5.046, 0.743, 11.793], [4.971, 8.996, 13.938], [0.166, 2.249, 6.181], [3.303, 5.57, 6.623], [9.902, 5.35, 12.816], [5.41, 5.811, 8.013], [2.508, 6.942, 7.04], [3.129, 2.176, 14.275], [4.638, 7.023, 11.697], [7.569, 9.009, 9.558], [2.224, 7.022, 8.632], [3.272, 8.268, 6.547], [9.987, 6.098, 8.278], [8.67, 9.215, 6.838], [1.891, 0.118, 6.006], [8.2, 8.655, 11.016], [4.352, 3.371, 7.884], [6.075, 2.354, 10.045], [10.084, 5.055, 5.875], [0.534, 0.724, 6.71], [9.728, 4.359, 10.348], [1.067, 7.062, 6.328], [5.033, 0.081, 14.246], [7.258, 0.822, 20.323], [8.748, 9.251, 8.46], [8.274, 3.358, 5.466], [9.363, 3.619, 7.905], [5.638, 2.512, 8.472], [3.806, 3.023, 11.854], [6.363, 0.949, 10.891], [5.315, 8.322, 12.463], [0.205, 4.878, 11.55], [4.597, 10.316, 5.907], [0.81, 0.624, 8.339], [6.348, 6.304, 9.213], [2.607, 3.264, 10.776], [8.733, 9.241, 17.292], [2.168, 0.381, 9.229], [7.698, 5.417, 9.208], [6.615, 10.258, 9.848], [1.278, 3.61, 11.65], [0.403, 7.891, 18.757], [7.33, 8.84, 20.922], [4.218, 5.878, 19.996], [2.161, 0.817, 24.101], [2.076, 10.238, 20.463], [0.428, 4.063, 20.809], [3.91, 7.215, 24.533], [3.91, 10.022, 24.474], [7.408, 10.024, 24.481], [7.412, 1.966, 24.532], [3.91, 4.773, 24.479], [7.494, 3.535, 20.859], [0.638, 1.038, 20.263], [3.991, 3.602, 20.942], [9.15, 4.82, 22.525], [2.186, 9.134, 18.716], [9.159, 7.541, 22.718], [9.159, 0.819, 24.104], [5.659, 10.068, 22.52], [5.902, 8.314, 15.086], [1.244, 4.146, 16.154], [5.681, 10.027, 20.266], [10.224, 8.779, 16.954], [2.16, 6.067, 24.106], [0.976, 6.484, 17.362], [7.288, 6.012, 20.741], [9.149, 10.068, 22.519], [5.524, 3.009, 18.916], [7.408, 4.775, 24.487], [5.659, 4.819, 22.524], [5.661, 0.818, 24.105], [5.688, 0.22, 18.356], [5.804, 4.618, 20.334], [3.849, 8.9, 20.836], [3.91, 1.963, 24.531], [0.411, 3.404, 23.006], [7.882, 4.651, 16.898], [2.317, 4.848, 20.437], [2.158, 4.815, 22.523], [6.65, 5.702, 18.262], [3.912, 8.653, 23.003], [2.161, 2.289, 22.714], [5.66, 7.54, 22.72], [2.158, 10.064, 22.518], [3.658, 7.591, 19.168], [9.073, 4.772, 20.335], [0.408, 10.023, 24.471], [0.411, 7.215, 24.531], [0.394, 8.973, 20.758], [3.807, 0.963, 20.246], [0.411, 8.652, 23.001], [9.078, 4.128, 18.453], [7.41, 3.409, 23.008], [9.257, 0.173, 20.391], [7.412, 7.217, 24.534], [3.911, 3.404, 23.005], [3.407, 1.605, 17.731], [5.92, 7.117, 16.667], [0.412, 1.964, 24.53], [9.159, 6.07, 24.109], [5.662, 2.291, 22.72], [9.474, 6.646, 19.509], [7.551, 7.471, 19.455], [5.661, 6.068, 24.109], [9.16, 2.292, 22.717], [0.409, 4.774, 24.477], [7.998, 0.063, 16.781], [7.208, 1.514, 18.24], [2.485, 3.5, 18.966], [2.16, 7.538, 22.716], [7.368, 2.772, 16.631], [7.41, 8.658, 23.006], [3.866, 2.354, 19.102], [1.838, 6.684, 19.76], [0.593, 2.338, 17.776], [0.692, 5.651, 15.919], [4.017, 7.414, 17.212], [8.376, 6.804, 13.82], [8.955, 9.19, 18.981], [4.445, 1.912, 13.088], [1.848, 0.258, 13.018], [1.508, 1.363, 14.378], [5.658, 8.218, 19.099], [9.116, 1.358, 18.776], [7.734, 0.758, 11.853], [5.771, 2.643, 13.632], [7.523, 1.062, 14.561], [0.064, 2.099, 14.268], [6.686, 5.682, 15.584], [3.586, 10.004, 16.513], [7.715, 7.936, 17.272], [10.191, 10.074, 11.766], [1.511, 0.636, 15.895], [3.669, 6.407, 12.906]]}, "structure_after_r2SCAN": {"cell_angstrom": [10.5, 10.5, 30.0], "elements": "O Si O O O O O O O O O O O Si Si Si O O Si Si O O O O Si Si O Si Si O Si O Si O O O O Si O Si Si O O O Si O O O O O Si O O O O O O O Si O Si O Si O O Si Si Si Si O O O Hf O O Hf Hf O O O O O O O O O O O O Hf O O O Hf O Hf O O O O O O Hf O Hf O O Hf Hf Hf O O Hf O O O Hf Hf O O O O Hf O Hf Hf O Hf O Hf O Hf O O Hf Hf O O O Hf O O O Hf V O Sr V O Sr O V O V O O O O Sr O O Sr O O O O", "tags": "0110011100010000110011011111000110010011100000101001011000011110001100111112112222211121222111121121222111221121222211221121212211222112221112121111111111111111111111", "positions_angstrom": [[9.02, 7.674, 6.348], [1.324, 9.728, 11.945], [3.573, 7.3, 10.559], [6.569, 7.898, 8.957], [5.704, 0.952, 7.999], [3.616, 8.575, 14.284], [8.481, 9.389, 13.547], [2.567, 1.897, 9.825], [7.184, 9.766, 6.41], [5.627, 4.313, 5.782], [6.888, 3.154, 7.666], [9.743, 5.563, 15.771], [9.786, 10.264, 6.307], [10.114, 6.482, 6.686], [3.222, 9.884, 6.628], [6.782, 3.162, 6.038], [1.673, 8.26, 12.556], [1.764, 6.619, 14.573], [4.653, 4.762, 7.047], [9.652, 3.538, 6.322], [5.827, 6.195, 10.801], [1.143, 6.125, 10.914], [3.261, 10.345, 8.18], [2.999, 4.668, 9.895], [8.702, 9.838, 12.045], [2.464, 6.23, 10.011], [2.014, 9.899, 10.492], [2.676, 7.441, 13.546], [9.175, 4.836, 8.944], [6.327, 1.685, 5.547], [5.993, 0.391, 6.475], [5.11, 0.749, 11.754], [5.171, 9.032, 13.848], [0.166, 2.249, 6.181], [3.303, 5.57, 6.623], [10.009, 5.291, 12.822], [5.41, 5.811, 8.013], [2.508, 6.942, 7.04], [3.255, 2.219, 14.201], [4.719, 7.047, 11.645], [7.58, 8.998, 9.548], [2.224, 7.022, 8.632], [3.272, 8.268, 6.547], [9.987, 6.098, 8.278], [8.67, 9.215, 6.838], [1.891, 0.118, 6.006], [8.244, 8.653, 10.996], [4.352, 3.371, 7.884], [6.124, 2.365, 10.032], [10.084, 5.055, 5.875], [0.534, 0.724, 6.71], [9.765, 4.374, 10.341], [1.067, 7.062, 6.328], [5.22, 0.108, 14.19], [7.86, 0.872, 20.173], [8.748, 9.251, 8.46], [8.274, 3.358, 5.466], [9.363, 3.619, 7.905], [5.638, 2.512, 8.472], [3.9, 3.045, 11.789], [6.429, 0.96, 10.853], [5.426, 8.357, 12.361], [0.278, 4.851, 11.527], [4.597, 10.316, 5.907], [0.81, 0.624, 8.339], [6.348, 6.304, 9.213], [2.675, 3.264, 10.734], [9.302, 9.255, 17.091], [2.168, 0.381, 9.229], [7.698, 5.417, 9.208], [6.638, 10.253, 9.83], [1.344, 3.584, 11.606], [0.956, 7.903, 18.596], [7.929, 8.89, 20.735], [4.786, 5.964, 19.932], [2.762, 0.872, 23.931], [2.639, 10.313, 20.306], [1.018, 4.11, 20.596], [4.511, 7.271, 24.363], [4.511, 10.078, 24.304], [8.01, 10.08, 24.311], [8.013, 2.021, 24.362], [4.512, 4.829, 24.309], [8.059, 3.592, 20.719], [1.192, 1.092, 20.173], [4.591, 3.638, 20.766], [9.752, 4.875, 22.355], [2.718, 9.186, 18.574], [9.761, 7.597, 22.547], [9.761, 0.875, 23.934], [6.26, 10.123, 22.35], [6.139, 8.322, 14.949], [1.551, 4.103, 15.903], [6.278, 10.087, 20.084], [10.79, 8.745, 16.765], [2.762, 6.123, 23.936], [1.404, 6.347, 17.311], [7.886, 6.07, 20.592], [9.751, 10.124, 22.349], [6.144, 3.088, 18.734], [8.01, 4.831, 24.317], [6.261, 4.875, 22.354], [6.263, 0.874, 23.935], [6.287, 0.297, 18.219], [6.385, 4.684, 20.165], [4.443, 8.99, 20.677], [4.512, 2.019, 24.361], [1.012, 3.46, 22.835], [8.23, 4.664, 16.786], [2.924, 4.884, 20.267], [2.759, 4.871, 22.353], [7.108, 5.78, 18.178], [4.514, 8.709, 22.832], [2.762, 2.344, 22.544], [6.262, 7.596, 22.55], [2.759, 10.12, 22.348], [4.207, 7.651, 19.074], [9.637, 4.82, 20.184], [1.01, 10.079, 24.301], [1.013, 7.271, 24.361], [0.961, 9.014, 20.591], [4.338, 1.024, 19.975], [1.012, 8.708, 22.831], [9.44, 4.091, 18.334], [8.012, 3.464, 22.838], [9.83, 0.162, 20.222], [8.013, 7.273, 24.364], [4.512, 3.46, 22.835], [4.105, 1.728, 17.422], [6.35, 7.233, 16.589], [1.014, 2.02, 24.36], [9.76, 6.125, 23.938], [6.264, 2.347, 22.549], [10.03, 6.661, 19.333], [8.113, 7.504, 19.275], [6.263, 6.124, 23.939], [9.762, 2.348, 22.547], [1.011, 4.829, 24.306], [8.574, 0.097, 16.618], [7.824, 1.554, 18.079], [3.114, 3.564, 18.758], [2.762, 7.594, 22.546], [7.802, 2.782, 16.439], [8.011, 8.714, 22.835], [4.486, 2.414, 18.843], [2.405, 6.725, 19.614], [1.081, 2.51, 17.742], [1.002, 5.63, 15.834], [4.446, 7.447, 17.124], [8.566, 6.837, 13.748], [9.528, 9.183, 18.782], [4.573, 1.95, 13.02], [1.903, 0.259, 13.053], [1.629, 1.436, 14.359], [6.22, 8.275, 18.888], [9.726, 1.323, 18.601], [7.813, 0.763, 11.794], [5.908, 2.681, 13.537], [7.782, 1.154, 14.46], [0.166, 2.125, 14.219], [7.028, 5.736, 15.527], [3.767, 10.047, 16.357], [8.237, 7.986, 17.052], [10.268, 10.076, 11.725], [1.705, 0.78, 15.913], [3.792, 6.434, 12.868]]}, "run_times": ["melt and quench of 2 cells with the learned potential PET-MAD, 64 runs (166 atoms): 2,007 to 5,670 s each on 4 vCPUs (AMD EPYC, Intel Xeon).", "r²SCAN relaxation, 128 runs (166 atoms): 115 to 1,144 s each on 16 vCPUs (AMD EPYC, Intel Xeon).", "HSE06 single point, 4 runs (166 atoms): 723 to 1,045 s each on 16 vCPUs (AMD EPYC, Intel Xeon)."]}